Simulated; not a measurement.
{"material": "amorphous SiO₂/largely crystalline HfO₂ with an oxide layer of 50% Lu and 50% Mg", "family": "dipole layers between amorphous silica and largely crystalline hafnia", "design": {"dopant": "Mg", "codopant": "Lu", "share": 50}, "added_cations_1e14_per_cm2": {"Lu": 3.63, "Mg": 3.63}, "method": "Learned potentials made this structure. NEP89 quenched the two films, and PET-MAD relaxed them, and then, with every mass set to 25 u, melted the middle of the stack at 5000 K, held it at 3200 K for 4.5 ps, cooled it to 1400 K in 9 ps and then to 100 K, and relaxed it. r²SCAN at 500 eV (PAW, Γ point, dipole correction) then relaxed it for up to 12 steps, towards 0.12 eV/Å. Atoms tagged 0 stayed where the potentials put them, and those tagged 2 moved as one body. The undoped stacks' and crystalline oxides' values were calculated beforehand in the DFT code, with the same PAW files. A threshold shift is the vacuum step of a blank, which is the same stack with a layer of HfO₂, less this stack's.", "check_against_measurements": "This method missed its check: for six elements, differences between mean shifts were 0.32 V off, where 0.25 was allowed and predicting no change gives 0.44. That supports a large change's direction, and not its size. The other quantities are unchecked. No measured shift was compared for Lu.", "limits": "There is no silicon channel, gate metal or fixed charge, and the layer was put at the interface by hand. The potentials have no explicit long-range electrostatics. PET-MAD's energies favour large dipoles more than r²SCAN's do, so it probably exaggerates differences between layers. The slab's free faces can set its gap. The melt's height is fixed by an assumed volume for each oxide, which the added thickness mostly repeats.", "note": "This is one small glass. Its step scatters from glass to glass by 0.6 to 1.2 V, depending on the layer, so only the mean of many is a prediction. A state's shares are as the DFT code divides it among the atoms, and another division would give other shares.", "zero_of_the_shifts": "The blank only adds HfO₂ to HfO₂, which should shift nothing, yet its vacuum step lies 0.26 ± 0.05 V from that of the stack with no layer, for an unknown cause. So the zero of these shifts is unsure by about that much, and those from the blank were mostly more negative than the measured ones.", "threshold_shift_of_all_cells_V": {"mean": -0.289, "standard_error": 0.077, "cells": 128, "mean_from_the_stack_with_no_layer": -0.025}, "r2SCAN": {"vacuum_step_hafnia_less_silica_eV": -0.432, "slab_gap_eV": 3.471, "highest_filled_state_shares": {"Si": 0.0, "O": 0.94, "Hf": 0.03, "Mg": 0.01, "Lu": 0.02}, "lowest_empty_state_shares": {"Si": 0.08, "O": 0.58, "Hf": 0.16, "Mg": 0.06, "Lu": 0.13}, "threshold_shift_V": -1.71, "largest_force_left_eV_per_angstrom": 1.202, "dopants": {"Lu": {"effective_coordination_number": 5.01, "oxygen_bond_angstrom": 2.213, "share_of_its_oxygens_on_Si": 0.74, "share_of_its_oxygens_on_Hf": 0.32}, "Mg": {"effective_coordination_number": 4.37, "oxygen_bond_angstrom": 2.08, "share_of_its_oxygens_on_Si": 0.68, "share_of_its_oxygens_on_Hf": 0.68}}, "Si_O_Si_bridges": 36, "oxygens_on_one_Si": 24, "O_O_bonds": 0}, "structure_from_the_learned_potentials": {"cell_angstrom": [10.5, 10.5, 29.0], "elements": "Si Si O O O Si O Si Si O O Si O O Si O O O O O O Si O O Si Si Si Si O O O Si O O O O Si O Si O O O O O Si O O O Si O O Si O Si O O Si O O O Si O Si O O O O O Si O Si O Hf O Hf O O O O O O O O O Hf Hf Hf Hf O O O O O O O Hf Hf Hf O O O O O Hf Hf O O O O Hf O Hf O O O Hf O Hf Hf O Hf O O Hf O O O O Hf Hf Hf O Hf O O O O O Hf O Hf O O O O O O O O Mg Lu O O O O Mg Lu Lu Mg O Lu Mg", "tags": "110100111011100001001011010000100110001000000011011111000101111100111011111111111121212121222112112221222221222212122122121212212121112121111222111111111111111111", "positions_angstrom": [[8.521, 6.334, 12.281], [5.741, 7.56, 9.769], [6.332, 1.3, 5.484], [2.264, 10.428, 13.628], [5.314, 8.679, 8.691], [4.929, 1.329, 6.338], [6.494, 10.426, 16.813], [7.323, 3.876, 10.727], [3.987, 4.944, 14.09], [9.841, 3.925, 7.211], [5.675, 3.667, 10.63], [9.256, 8.998, 15.032], [3.828, 4.407, 12.494], [1.359, 10.039, 5.73], [8.41, 9.022, 7.678], [3.289, 8.158, 5.911], [5.456, 6.79, 6.707], [4.79, 1.898, 12.349], [3.045, 9.826, 7.923], [9.927, 9.384, 7.249], [4.53, 6.632, 10.33], [8.284, 3.799, 7.672], [2.986, 2.661, 10.718], [8.741, 7.61, 15.654], [10.483, 0.13, 6.376], [0.407, 3.491, 16.82], [7.74, 1.018, 6.258], [6.879, 6.454, 7.402], [4.402, 2.863, 6.418], [0.426, 1.409, 7.246], [1.134, 0.945, 11.119], [3.821, 6.833, 6.69], [3.861, 0.31, 5.647], [2.839, 1.284, 15.67], [7.764, 2.241, 14.618], [8.003, 7.577, 7.073], [0.567, 2.962, 7.637], [3.082, 6.84, 8.168], [1.284, 2.508, 10.664], [7.867, 2.301, 7.245], [8.279, 9.181, 9.27], [9.19, 0.723, 5.504], [6.716, 6.516, 9.021], [3.444, 5.372, 6.063], [4.472, 10.071, 8.697], [1.948, 3.514, 7.063], [7.953, 9.874, 14.56], [4.286, 10.399, 10.211], [2.856, 9.693, 6.293], [9.822, 5.502, 12.847], [5.181, 6.018, 14.219], [3.401, 5.824, 9.388], [6.533, 8.254, 11.045], [7.998, 3.269, 15.85], [8.104, 3.951, 9.264], [0.556, 2.949, 9.255], [3.469, 4.04, 7.013], [10.435, 9.22, 13.952], [7.447, 10.14, 7.04], [0.76, 7.576, 17.811], [3.376, 2.734, 16.125], [4.219, 3.602, 15.01], [6.533, 9.939, 15.308], [7.617, 8.434, 18.167], [3.98, 4.497, 8.518], [5.157, 0.792, 7.871], [2.19, 5.568, 10.393], [8.499, 10.116, 11.725], [4.373, 3.199, 11.491], [7.414, 4.981, 6.977], [8.143, 8.85, 10.855], [9.041, 7.534, 11.282], [7.443, 6.605, 19.297], [0.365, 4.849, 17.644], [7.593, 1.852, 19.272], [4.26, 2.665, 17.487], [2.347, 9.19, 15.997], [7.584, 5.313, 11.425], [5.775, 8.017, 19.896], [7.52, 6.986, 13.371], [4.115, 5.399, 17.5], [9.36, 2.72, 19.864], [2.354, 9.644, 23.508], [6.063, 0.451, 19.455], [2.352, 2.96, 21.982], [3.816, 9.635, 14.637], [5.852, 8.209, 21.988], [9.518, 9.127, 18.223], [4.103, 6.806, 21.502], [5.842, 2.895, 19.746], [9.354, 9.64, 23.512], [7.602, 9.328, 21.695], [2.352, 1.584, 23.454], [9.047, 5.48, 19.432], [9.96, 9.849, 16.289], [4.105, 0.295, 23.079], [2.387, 8.999, 18.132], [1.016, 0.306, 15.171], [2.353, 6.834, 23.457], [0.603, 9.328, 21.692], [0.606, 6.807, 21.501], [9.539, 7.982, 19.864], [0.602, 4.078, 21.689], [5.853, 2.961, 21.982], [7.604, 0.294, 23.081], [2.35, 4.393, 23.509], [7.601, 6.808, 21.501], [2.253, 5.636, 19.204], [4.102, 1.557, 21.498], [7.603, 5.544, 23.081], [0.605, 1.556, 21.496], [9.353, 2.96, 21.982], [6.894, 6.006, 17.348], [5.854, 4.389, 23.511], [3.792, 10.46, 18.416], [4.102, 5.544, 23.083], [7.604, 1.556, 21.498], [5.716, 9.34, 18.356], [0.604, 5.544, 23.08], [9.353, 6.831, 23.455], [0.438, 1.502, 19.384], [4.103, 4.078, 21.694], [2.532, 8.096, 19.897], [9.353, 8.21, 21.986], [0.865, 10.153, 18.78], [4.106, 9.33, 21.691], [9.353, 1.58, 23.451], [0.428, 2.004, 17.41], [2.354, 8.21, 21.985], [4.213, 1.675, 19.324], [0.604, 0.295, 23.078], [4.176, 7.979, 17.821], [4.1, 6.521, 19.342], [10.493, 1.441, 13.893], [5.852, 9.638, 23.516], [1.961, 3.653, 16.202], [9.354, 4.391, 23.509], [2.305, 2.33, 19.749], [6.999, 6.532, 15.465], [7.46, 2.953, 17.358], [0.335, 6.294, 19.416], [5.854, 1.578, 23.449], [7.604, 4.078, 21.692], [5.85, 6.829, 23.457], [7.866, 2.778, 11.835], [2.506, 5.61, 14.306], [8.953, 0.385, 18.948], [5.781, 8.453, 15.187], [5.508, 0.354, 14.421], [5.72, 4.318, 17.955], [3.225, 0.421, 11.793], [0.714, 3.439, 11.89], [7.561, 4.663, 15.151], [9.694, 3.473, 15.707], [5.809, 5.478, 19.614], [5.639, 7.596, 12.93], [9.425, 3.207, 13.337], [2.23, 5.788, 16.893], [10.263, 0.052, 12.422], [4.12, 8.841, 12.906], [1.473, 5.374, 12.319], [6.591, 1.598, 13.173]]}, "structure_after_r2SCAN": {"cell_angstrom": [10.5, 10.5, 29.0], "elements": "Si Si O O O Si O Si Si O O Si O O Si O O O O O O Si O O Si Si Si Si O O O Si O O O O Si O Si O O O O O Si O O O Si O O Si O Si O O Si O O O Si O Si O O O O O Si O Si O Hf O Hf O O O O O O O O O Hf Hf Hf Hf O O O O O O O Hf Hf Hf O O O O O Hf Hf O O O O Hf O Hf O O O Hf O Hf Hf O Hf O O Hf O O O O Hf Hf Hf O Hf O O O O O Hf O Hf O O O O O O O O Mg Lu O O O O Mg Lu Lu Mg O Lu Mg", "tags": "110100111011100001001011010000100110001000000011011111000101111100111011111111111121212121222112112221222221222212122122121212212121112121111222111111111111111111", "positions_angstrom": [[8.604, 6.404, 12.246], [5.706, 7.533, 9.74], [6.332, 1.3, 5.484], [2.284, 9.992, 13.256], [5.314, 8.679, 8.691], [4.929, 1.329, 6.338], [5.741, 10.283, 16.234], [7.368, 3.907, 10.709], [3.939, 4.77, 14.072], [9.841, 3.925, 7.211], [5.716, 3.857, 10.6], [9.031, 8.995, 14.755], [3.79, 4.451, 12.425], [1.359, 10.039, 5.73], [8.41, 9.022, 7.678], [3.289, 8.158, 5.911], [5.456, 6.79, 6.707], [4.934, 2.0, 12.223], [3.045, 9.826, 7.923], [9.927, 9.384, 7.249], [4.528, 6.585, 10.308], [8.284, 3.799, 7.672], [3.046, 2.734, 10.662], [8.658, 7.633, 15.534], [10.483, 0.13, 6.376], [0.205, 3.5, 16.622], [7.74, 1.018, 6.258], [6.879, 6.454, 7.402], [4.402, 2.863, 6.418], [0.426, 1.409, 7.246], [1.18, 1.048, 11.049], [3.821, 6.833, 6.69], [3.861, 0.31, 5.647], [2.432, 1.216, 15.422], [7.683, 2.077, 14.334], [8.003, 7.577, 7.073], [0.567, 2.962, 7.637], [3.082, 6.84, 8.168], [1.331, 2.621, 10.651], [7.867, 2.301, 7.245], [8.279, 9.181, 9.27], [9.19, 0.723, 5.504], [6.716, 6.516, 9.021], [3.444, 5.372, 6.063], [4.472, 10.071, 8.697], [1.948, 3.514, 7.063], [7.655, 9.78, 14.348], [4.237, 10.367, 10.225], [2.856, 9.693, 6.293], [9.936, 5.654, 12.81], [5.264, 5.638, 14.201], [3.384, 5.81, 9.369], [6.453, 8.218, 11.027], [7.87, 3.105, 15.562], [8.104, 3.951, 9.264], [0.556, 2.949, 9.255], [3.469, 4.04, 7.013], [10.143, 9.15, 13.584], [7.447, 10.14, 7.04], [0.456, 7.557, 17.523], [3.081, 2.605, 15.928], [4.005, 3.329, 14.797], [6.124, 9.674, 14.824], [7.265, 8.389, 17.758], [3.98, 4.497, 8.518], [5.157, 0.792, 7.871], [2.15, 5.552, 10.316], [8.194, 10.252, 11.641], [4.44, 3.3, 11.433], [7.414, 4.981, 6.977], [7.998, 8.88, 10.839], [9.005, 7.674, 11.281], [7.192, 6.588, 19.032], [0.069, 4.939, 17.27], [7.335, 1.77, 18.972], [3.972, 2.524, 17.26], [2.09, 8.896, 15.64], [7.735, 5.329, 11.381], [5.47, 7.987, 19.576], [7.484, 6.938, 13.269], [3.897, 5.282, 17.266], [9.062, 2.621, 19.608], [2.059, 9.605, 23.215], [5.787, 0.384, 19.056], [2.057, 2.92, 21.69], [3.564, 8.78, 14.24], [5.556, 8.169, 21.695], [9.23, 9.034, 17.821], [3.807, 6.766, 21.209], [5.563, 2.829, 19.442], [9.058, 9.601, 23.22], [7.306, 9.288, 21.402], [2.056, 1.544, 23.162], [8.79, 5.442, 19.2], [9.812, 9.904, 15.918], [3.809, 0.255, 22.787], [2.074, 8.928, 17.855], [0.953, 0.078, 14.754], [2.057, 6.795, 23.165], [0.307, 9.288, 21.399], [0.31, 6.767, 21.208], [9.19, 7.954, 19.52], [0.307, 4.038, 21.397], [5.557, 2.921, 21.69], [7.308, 0.254, 22.788], [2.055, 4.353, 23.216], [7.305, 6.768, 21.209], [1.981, 5.581, 18.936], [3.806, 1.517, 21.206], [7.308, 5.504, 22.788], [0.31, 1.516, 21.204], [9.057, 2.92, 21.689], [6.743, 5.784, 17.141], [5.558, 4.349, 23.219], [3.455, 10.367, 18.181], [3.807, 5.504, 22.79], [7.308, 1.516, 21.205], [5.375, 9.272, 17.993], [0.308, 5.504, 22.787], [9.058, 6.791, 23.162], [0.14, 1.379, 19.158], [3.808, 4.039, 21.402], [2.24, 8.04, 19.597], [9.057, 8.17, 21.694], [0.543, 10.059, 18.46], [3.81, 9.291, 21.398], [9.057, 1.54, 23.158], [0.19, 2.111, 17.353], [2.058, 8.171, 21.692], [3.922, 1.576, 19.068], [0.308, 0.255, 22.786], [3.841, 7.857, 17.49], [3.841, 6.454, 19.08], [10.478, 1.358, 13.558], [5.557, 9.598, 23.224], [1.763, 3.621, 16.046], [9.058, 4.351, 23.217], [2.024, 2.225, 19.509], [6.984, 6.371, 15.32], [7.264, 2.806, 17.042], [0.06, 6.273, 19.124], [5.558, 1.539, 23.157], [7.308, 4.039, 21.4], [5.554, 6.79, 23.165], [7.932, 2.741, 11.686], [2.503, 5.486, 14.378], [8.634, 0.302, 18.532], [5.592, 8.094, 14.844], [5.151, -0.271, 13.642], [5.467, 4.208, 17.778], [3.287, 0.658, 11.781], [0.807, 3.571, 11.867], [7.62, 4.553, 14.861], [9.59, 3.286, 15.454], [5.557, 5.451, 19.384], [5.528, 7.045, 12.724], [9.455, 3.214, 13.206], [2.029, 5.807, 16.626], [10.136, 0.078, 12.1], [3.64, 7.576, 12.832], [1.608, 5.583, 12.314], [6.768, 1.265, 12.769]]}, "run_times": ["melt and quench of 2 cells with the learned potential PET-MAD, 64 runs (162 atoms): 2,270 to 4,951 s each on 4 vCPUs (AMD EPYC, Intel Xeon).", "r²SCAN relaxation, 128 runs (162 atoms): 87 to 965 s each on 16 vCPUs (AMD EPYC, Intel Xeon).", "HSE06 single point, 4 runs (162 atoms): 624 to 1,263 s each on 16 vCPUs (AMD EPYC, Intel Xeon)."]}